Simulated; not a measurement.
{"subject": "GaN with Bi on 2.78% of the N sites (1.2×10²¹ cm⁻³)", "series": ["Dopants on 2.78% of the N sites of GaN (1.2×10²¹ cm⁻³)", "Bi on N in GaN"], "host": {"name": "GaN", "space_group": "P6_3mc", "conventional_vectors_ang": {"a": [1.592, 2.757, 0.0], "b": [1.592, -2.757, 0.0], "c": [0.0, 0.0, -5.184]}, "about": "Its lattice was relaxed beforehand in our DFT code, with r²SCAN.", "conduction_edge_at": "Γ", "valence_edge_at": "Γ"}, "cell": {"about": "One neutral dopant in a periodic cell with the undoped lattice, so the dopants form an ordered array, all of them substitutional, with no pairs, clusters or compensating defects. It doesn't show whether so much can be dissolved, or how much of it would be active in a real sample. In particular, one neutral dopant can't form a negative DX centre by taking another's electron.", "formula": "Ga36N35Bi", "nearest_dopants_apart_ang": 9.6, "vectors_ang": [[4.776, -8.272, 0.0], [-4.776, -8.272, 0.0], [0.0, 0.0, -10.369]]}, "structure": {"method": "r²SCAN in VASP 6.6.1 (our patched build), on a k-mesh of 3×3×3, through Γ, with our own optimiser. PBEsol first relaxed 6 starts with no symmetry in a cell of 72 atoms: the dopant on its site, with its neighbours moved out or in, with a bond broken in either of two ways, and shaken. r²SCAN then relaxed the lowest few there, each with the symmetry that it nearly had, and the best once more with no symmetry and a bond stretched. A form with less symmetry is taken only if it's lower by about 0.03 eV. In r²SCAN, a dopant whose valence differs from the replaced atom's began with a moment, and unless one is given lost it, or was lower without it. A hybrid's own relaxation, which wasn't run, might trap a carrier that this leaves free.", "site": "N site, beside 4 Ga", "point_group": "3m", "keeps_the_site's_symmetry": true, "dopant's_move_ang": 0.13, "bonds_ang": ["Ga 2.385", "Ga 2.385", "Ga 2.385", "Ga 2.408"], "the_replaced_atom's_bonds_ang": ["Ga 1.946", "Ga 1.946", "Ga 1.946", "Ga 1.954"], "atoms_near_the_dopant_ang": ["Bi 0.000 0.000 0.000", "Ga 0.000 2.191 0.942", "Ga -1.898 -1.096 0.942", "Ga 1.898 -1.096 0.942", "Ga 0.000 0.000 -2.408", "N 0.000 1.926 -2.622", "N -1.668 -0.963 -2.622", "N 1.668 -0.963 -2.622", "N -1.631 -2.822 0.125", "N 1.629 2.823 0.125", "N 1.631 -2.822 0.125", "N 3.260 -0.001 0.125", "N -1.629 2.823 0.125", "N -3.260 -0.001 0.125", "Ga 0.000 0.000 3.306", "N 0.000 1.912 2.853", "N -1.655 -0.956 2.853", "N 1.656 -0.956 2.853", "Ga -1.598 -2.740 -1.830", "Ga 1.574 2.754 -1.830", "Ga 1.598 -2.740 -1.830", "Ga 3.172 -0.014 -1.830", "Ga -1.574 2.754 -1.830", "Ga -3.172 -0.014 -1.830", "Ga 0.000 -3.671 0.762", "Ga 3.179 1.836 0.762", "Ga -3.179 1.836 0.762"]}, "lattice_strain": {"method": "r²SCAN in VASP 6.6.1 (our patched build): the doped cell's stress, less the undoped cell's and corrected for the plane waves' cutoff and the forces left on its atoms, over the host's stiffness. This is the strain that would free the cell, to first order, averaged over the dopant's orientations. It includes the free carriers' own effect. The bands below are at the undoped lattice, and the gap's further change is the undoped host's under this strain, in r²SCAN.", "known_error": "Against measured lattices, for 17 dopants in Si, Ge, diamond, GaAs, GaSb and two oxides, the median error in the strain over the dopants' density was 0.25 Å³, or 9%, with every sign right, which passed our check. In those oxides, Nb's in SrTiO₃ was 1% too large, and Sn's in In₂O₃ 37% too small. It has no layered host.", "mean_linear_strain_percent": 1.084, "by_axis_percent": {"across c": 1.068, "along c": 1.117}, "linear_strain_over_the_dopants'_density_ang3": 8.88, "gap's_further_change_eV": -0.226}, "bands": {"method": "Each method is a self-consistent run in VASP 6.6.1 (our patched build) on the structure above, with a Gaussian smearing of 0.08 eV and no spin–orbit coupling. Our own script unfolds its orbitals by projecting them on the host's Bloch states. A doped cell's band edge is where most of the weight of the host's edge state has gone, so the dopant's own states may lie in the gap beyond it. Where the dopant splits degenerate states, an edge or valley is the mean of those that fold onto one k-point of the cell. Changes are from the same cell with no dopant, and an edge's own shift is against the mean potential at the cores of the host's atoms beyond the dopant's neighbours. A share on an atom is that of the weight within all the atoms' spheres. Carriers count as free where over half of their orbital (or 35%, if that gives a whole number of them) lies on the host's few states nearest the edge, or nearly all on its nearest dozen, and the edge itself holds some. Two filled orbitals that share one such state evenly count as one. The plane waves reach 430 eV, with the PAW files Bi_d_GW, Ga_d_GW and N_GW. The array folds host states near the conduction edge onto each other, and the dopant's self-consistent potential mixes them. The scattering potential is the root-mean-square matrix element between those that first become nearly level, about 1.21 eV from the edge and 0.61 Å⁻¹ apart, times the cell's volume. Where a second band is nearly level at the same wavevector, the mean includes the element with it too, which may be zero by symmetry. In the Born approximation the rate of scattering between them goes as its square. It isn't a mobility, and says nothing of scattering between other states. It's left out where the dopant mixes them strongly with further levels. Levels are from the doped cell's valence edge, and their ranges are over the k-points that were run. The dopant's own are the states with over a quarter of their weight on it, within the energies that were looked at.", "known_error": "For 11 isovalent dopants in tetrahedral hosts and In₂O₃, HSE06's change of gap, with the lattice free, always had the measured sign, and a median error of 0.02 eV, or 18% (15 to 34% in the meta-GGAs). It missed our check on the differences between one host's dopants. In our tests on F in ZnO and Al in Si, a cutoff of 620 eV with finer grids moved the meta-GGAs' change of gap, Fermi level and mass by at most 1%. For Al in 54 atoms of Si, a finer k-mesh moved HSE06's by 3%, 1% and under 1%. The array's shape matters. For 147 dopants in two shapes of cell, scaled to one concentration, r²SCAN's change of gap differed by a median of 0.012 eV (28% of it), and for one in ten by over 0.04 eV, or more than its own size. ", "HSE06, a screened hybrid": {"k_mesh": "2×2×2, shifted off Γ", "spin": "It was run without spin.", "outcome": "It gives no free carriers.", "undoped_gap_eV": 3.199, "gap_change_eV": 0.155, "conduction_edge": {"shift_eV": 0.003, "weight_kept_percent": 92, "on_the_dopant_percent": 0.9}, "valence_edge": {"shift_eV": -0.152, "weight_kept_percent": 80, "on_the_dopant_percent": 0.9, "split_between": [{"shift_eV": -0.152, "weight_percent": 80}, {"shift_eV": 1.571, "weight_percent": 12}]}, "gap_between_the_cell's_filled_and_empty_bands_at_the_k_points_run_eV": 1.63, "conduction_band_at_the_level_that_one_electron_for_each_dopant_would_reach": {"slope_over_the_undoped_band's": 0.98, "with_only_the_seven_nearest_put_down_to_the_array": 0.97, "with_the_array's_own_slowing": 0.93, "weight_kept_percent": 87, "on_the_dopant_percent": 0.8, "mostly_in_its_shell": "p", "on_the_replaced_atom_when_undoped_percent": 1.8}, "scattering_potential_for_electrons_eV_ang3": 81.0, "impurity_bands_in_the_gap": [{"range_at_its_few_k_points_eV": [0.82, 1.02], "on_the_dopant_percent": 38, "on_its_neighbours_percent": 22, "can_hold_electrons": 2}, {"range_at_its_few_k_points_eV": [1.08, 1.72], "on_the_dopant_percent": 34, "on_its_neighbours_percent": 19, "can_hold_electrons": 2}, {"range_at_its_few_k_points_eV": [1.42, 1.72], "on_the_dopant_percent": 35, "on_its_neighbours_percent": 19, "can_hold_electrons": 2}], "dopant's_own_levels": [{"shell": "p", "range_at_its_few_k_points_eV": [0.82, 1.08], "on_the_dopant_percent": 36}, {"shell": "p", "range_at_its_few_k_points_eV": [1.51, 1.72], "on_the_dopant_percent": 35}], "energies_looked_at_eV": [-1.2, 6.9], "notes": ["The cell's own gap is narrower than that between these edges, since other states lie between them.", "Its k-mesh is too coarse to give a wide band's mean level or filling, and may part one such band into several entries."]}, "r²SCAN, a meta-GGA": {"k_mesh": "4×4×4, shifted off Γ", "spin": "It was run without spin.", "outcome": "It gives no free carriers.", "undoped_gap_eV": 2.327, "gap_change_eV": 0.161, "conduction_edge": {"shift_eV": 0.014, "weight_kept_percent": 92, "on_the_dopant_percent": 0.8}, "valence_edge": {"shift_eV": -0.146, "weight_kept_percent": 79, "on_the_dopant_percent": 1.0, "split_between": [{"shift_eV": -0.146, "weight_percent": 79}, {"shift_eV": 1.408, "weight_percent": 13}]}, "gap_between_the_cell's_filled_and_empty_bands_at_the_k_points_run_eV": 0.934, "conduction_band_at_the_level_that_one_electron_for_each_dopant_would_reach": {"slope_over_the_undoped_band's": 0.98, "with_only_the_seven_nearest_put_down_to_the_array": 0.97, "with_the_array's_own_slowing": 0.94, "weight_kept_percent": 87, "on_the_dopant_percent": 0.9, "mostly_in_its_shell": "p", "on_the_replaced_atom_when_undoped_percent": 1.8}, "scattering_potential_for_electrons_eV_ang3": 70.0, "impurity_bands_in_the_gap": [{"mean_eV": 0.92, "range_eV": [0.64, 1.55], "filled_percent": 100, "on_the_dopant_percent": 34, "on_its_neighbours_percent": 20, "can_hold_electrons": 4}, {"mean_eV": 1.35, "range_eV": [1.21, 1.55], "filled_percent": 100, "on_the_dopant_percent": 33, "on_its_neighbours_percent": 19, "can_hold_electrons": 2}], "dopant's_own_levels": [{"shell": "p", "lies": "in the gap", "mean_eV": 1.06, "range_eV": [0.64, 1.55], "filled_percent": 100, "on_the_dopant_percent": 33}], "energies_looked_at_eV": [-1.2, 6.0], "notes": ["The cell's own gap is narrower than that between these edges, since other states lie between them."]}, "TASK, a meta-GGA made for band gaps": {"k_mesh": "4×4×4, shifted off Γ", "spin": "It was run without spin.", "outcome": "It gives no free carriers.", "undoped_gap_eV": 2.987, "gap_change_eV": 0.141, "conduction_edge": {"shift_eV": -0.008, "weight_kept_percent": 92, "on_the_dopant_percent": 0.8}, "valence_edge": {"shift_eV": -0.149, "weight_kept_percent": 79, "on_the_dopant_percent": 1.0, "split_between": [{"shift_eV": -0.149, "weight_percent": 79}, {"shift_eV": 1.488, "weight_percent": 13}]}, "gap_between_the_cell's_filled_and_empty_bands_at_the_k_points_run_eV": 1.49, "conduction_band_at_the_level_that_one_electron_for_each_dopant_would_reach": {"slope_over_the_undoped_band's": 0.98, "with_only_the_seven_nearest_put_down_to_the_array": 0.97, "with_the_array's_own_slowing": 0.93, "weight_kept_percent": 87, "on_the_dopant_percent": 0.8, "mostly_in_its_shell": "p", "on_the_replaced_atom_when_undoped_percent": 1.8}, "scattering_potential_for_electrons_eV_ang3": 85.0, "impurity_bands_in_the_gap": [{"mean_eV": 0.99, "range_eV": [0.71, 1.64], "filled_percent": 100, "on_the_dopant_percent": 35, "on_its_neighbours_percent": 19, "can_hold_electrons": 4}, {"mean_eV": 1.43, "range_eV": [1.29, 1.64], "filled_percent": 100, "on_the_dopant_percent": 34, "on_its_neighbours_percent": 18, "can_hold_electrons": 2}], "dopant's_own_levels": [{"shell": "p", "lies": "in the gap", "mean_eV": 1.13, "range_eV": [0.71, 1.64], "filled_percent": 100, "on_the_dopant_percent": 35}], "energies_looked_at_eV": [-1.2, 6.6], "notes": ["The cell's own gap is narrower than that between these edges, since other states lie between them."]}, "LAK, a meta-GGA made for gaps and bonding": {"k_mesh": "4×4×4, shifted off Γ", "spin": "It was run without spin.", "outcome": "It gives no free carriers.", "undoped_gap_eV": 2.704, "gap_change_eV": 0.149, "conduction_edge": {"shift_eV": 0.005, "weight_kept_percent": 92, "on_the_dopant_percent": 0.9}, "valence_edge": {"shift_eV": -0.144, "weight_kept_percent": 80, "on_the_dopant_percent": 0.9, "split_between": [{"shift_eV": -0.144, "weight_percent": 79}, {"shift_eV": 1.487, "weight_percent": 13}]}, "gap_between_the_cell's_filled_and_empty_bands_at_the_k_points_run_eV": 1.222, "conduction_band_at_the_level_that_one_electron_for_each_dopant_would_reach": {"slope_over_the_undoped_band's": 0.98, "with_only_the_seven_nearest_put_down_to_the_array": 0.97, "with_the_array's_own_slowing": 0.94, "weight_kept_percent": 87, "on_the_dopant_percent": 0.9, "mostly_in_its_shell": "p", "on_the_replaced_atom_when_undoped_percent": 1.7}, "scattering_potential_for_electrons_eV_ang3": 74.0, "impurity_bands_in_the_gap": [{"mean_eV": 1.01, "range_eV": [0.76, 1.63], "filled_percent": 100, "on_the_dopant_percent": 35, "on_its_neighbours_percent": 20, "can_hold_electrons": 4}, {"mean_eV": 1.43, "range_eV": [1.3, 1.63], "filled_percent": 100, "on_the_dopant_percent": 34, "on_its_neighbours_percent": 19, "can_hold_electrons": 2}], "dopant's_own_levels": [{"shell": "p", "lies": "in the gap", "mean_eV": 1.15, "range_eV": [0.76, 1.63], "filled_percent": 100, "on_the_dopant_percent": 34}], "energies_looked_at_eV": [-1.2, 6.4], "notes": ["The cell's own gap is narrower than that between these edges, since other states lie between them."]}, "agreement": "The methods agree on the number of free carriers. At the undoped lattice the gap widens in HSE06, r²SCAN, TASK and LAK."}, "run_times": ["PBEsol relaxation of a doped cell in VASP, 6 runs (72 atoms): 262 to 332 s each on 8 vCPUs (AMD EPYC).", "r²SCAN relaxation of a doped cell in VASP, 2 runs (72 atoms): 1,566 to 1,977 s each on 32 vCPUs (AMD EPYC, Intel Xeon).", "r²SCAN stress of the doped cell in VASP (72 atoms): 2,272 s on 16 vCPUs (AMD EPYC).", "r²SCAN stress of the undoped cell in VASP (72 atoms): 1,256 s on 16 vCPUs (AMD EPYC).", "r²SCAN bands of the doped cell in VASP (72 atoms): 622 s on 32 vCPUs (Intel Xeon).", "r²SCAN bands of the undoped cell in VASP (72 atoms): 495 s on 32 vCPUs (AMD EPYC).", "TASK bands of the doped cell in VASP (72 atoms): 786 s on 32 vCPUs (AMD EPYC).", "TASK bands of the undoped cell in VASP (72 atoms): 586 s on 32 vCPUs (AMD EPYC).", "LAK bands of the doped cell in VASP (72 atoms): 908 s on 32 vCPUs (AMD EPYC).", "LAK bands of the undoped cell in VASP (72 atoms): 437 s on 32 vCPUs (AMD EPYC).", "HSE06 bands of the doped cell in VASP (72 atoms): 5,578 s on 32 vCPUs (Intel Xeon).", "HSE06 bands of the undoped cell in VASP (72 atoms): 3,300 s on 32 vCPUs (AMD EPYC)."]}